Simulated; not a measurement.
{"series": "Core levels after adsorption of ZrCl4 on H-ended (100) faces", "what_changes": "the semiconductor", "about": "These values are gathered from the members' own records, and the series may have further members that aren't given here. A pair of members is compared in the methods that have both. The methods disagree on it if two put it in opposite orders, each by more than any stated margin, and it's otherwise too close to tell if one is within that margin. Signs are counted likewise. A percentage is null where the mean size is within the margin. Agreement between methods doesn't show that they're right.", "quantities": [{"quantity": "Zr 3d5/2 binding energy from the clean face's vacuum level, in eV", "methods_and_checks": ["Plane-wave PAW DFT in VASP 6.6.1, as the difference of total energies with and without a core hole, corrected on a surface for the hole's periodic images. Each functional takes the same structure, which r²SCAN+rVV10 in our DFT code relaxed, mostly from a learned potential's proposal. Each element's binding energies are tied to one measured line, so the functionals' agreement on their size shows little, and it's their changes between members that test them. The runs have a frozen core, and on our test molecules r²SCAN's 2p shifts of Al, Si, P and S were on average 6 to 7% larger than all-electron PySCF's, by up to 0.6 eV, and some metals' were off by as large a share or more. A small shift whose initial- and final-state parts nearly cancel can be off by a larger one. A member with unlike atoms of an element gives the sort that its note names. Unless the quantity names an element, that atom can be of another element from one member to the next, as the one that binds comes first. Outside metals each face has its own zero, its vacuum level, so a change of binding energy between faces includes that of their potentials, and spectra wouldn't show it as it stands. Members can differ in their site and coverage, and their own records have the known errors."], "members": [{"member": "Si(100)-(2×1), with one H on each dimer atom", "note": "3d5/2 of Zr in ZrCl4, bonded to 4 Cl and H; its own record has a doubt; its sort is unchecked against measurements. Its energy was slow to settle, probably as electrons drifted into a level that the hole pulls down, so every functional's value may include some or all of that transfer. Its values, but for PBEsol's, are from a second start, which stops sooner, with less transfer of electrons, and where a transfer is real the first may be the better.", "HSE06": 187.48, "PBEsol": 187.02}, {"member": "Si₀.₅Ge₀.₅(100)-(2×1), with one H on each dimer atom", "note": "3d5/2 of Zr in ZrCl4, bonded to 4 Cl and H; its own record has a doubt; its sort is unchecked against measurements. Its energy was slow to settle, probably as electrons drifted into a level that the hole pulls down, so every functional's value may include some or all of that transfer. Its values, but for PBEsol's, are from a second start, which stops sooner, with less transfer of electrons, and where a transfer is real the first may be the better.", "HSE06": 187.31, "PBEsol": 186.85}]}, {"quantity": "shift from free ZrCl4's Zr bonded to 4 Cl, in eV", "methods_and_checks": ["Plane-wave PAW DFT in VASP 6.6.1, as the difference of total energies with and without a core hole, corrected on a surface for the hole's periodic images. Each functional takes the same structure, which r²SCAN+rVV10 in our DFT code relaxed, mostly from a learned potential's proposal. Each element's binding energies are tied to one measured line, so the functionals' agreement on their size shows little, and it's their changes between members that test them. The runs have a frozen core, and on our test molecules r²SCAN's 2p shifts of Al, Si, P and S were on average 6 to 7% larger than all-electron PySCF's, by up to 0.6 eV, and some metals' were off by as large a share or more. A small shift whose initial- and final-state parts nearly cancel can be off by a larger one. A member with unlike atoms of an element gives the sort that its note names. Unless the quantity names an element, that atom can be of another element from one member to the next, as the one that binds comes first. Outside metals each face has its own zero, its vacuum level, so a change of binding energy between faces includes that of their potentials, and spectra wouldn't show it as it stands. Members can differ in their site and coverage, and their own records have the known errors."], "members": [{"member": "Si(100)-(2×1), with one H on each dimer atom", "note": "3d5/2 of Zr in ZrCl4, bonded to 4 Cl and H; counted from free ZrCl4's Zr bonded to 4 Cl; its own record has a doubt; its sort is unchecked against measurements. Its energy was slow to settle, probably as electrons drifted into a level that the hole pulls down, so every functional's value may include some or all of that transfer. Its values, but for PBEsol's, are from a second start, which stops sooner, with less transfer of electrons, and where a transfer is real the first may be the better.", "HSE06": -1.87, "PBEsol": -1.93}, {"member": "Si₀.₅Ge₀.₅(100)-(2×1), with one H on each dimer atom", "note": "3d5/2 of Zr in ZrCl4, bonded to 4 Cl and H; counted from free ZrCl4's Zr bonded to 4 Cl; its own record has a doubt; its sort is unchecked against measurements. Its energy was slow to settle, probably as electrons drifted into a level that the hole pulls down, so every functional's value may include some or all of that transfer. Its values, but for PBEsol's, are from a second start, which stops sooner, with less transfer of electrons, and where a transfer is real the first may be the better.", "HSE06": -2.04, "PBEsol": -2.1}]}, {"quantity": "Cl 2p3/2 binding energy from the clean face's vacuum level, in eV", "methods_and_checks": ["Plane-wave PAW DFT in VASP 6.6.1, as the difference of total energies with and without a core hole, corrected on a surface for the hole's periodic images. Each functional takes the same structure, which r²SCAN+rVV10 in our DFT code relaxed, mostly from a learned potential's proposal. Each element's binding energies are tied to one measured line, so the functionals' agreement on their size shows little, and it's their changes between members that test them. The runs have a frozen core, and on our test molecules r²SCAN's 2p shifts of Al, Si, P and S were on average 6 to 7% larger than all-electron PySCF's, by up to 0.6 eV, and some metals' were off by as large a share or more. A small shift whose initial- and final-state parts nearly cancel can be off by a larger one. A member with unlike atoms of an element gives the sort that its note names. Unless the quantity names an element, that atom can be of another element from one member to the next, as the one that binds comes first. Outside metals each face has its own zero, its vacuum level, so a change of binding energy between faces includes that of their potentials, and spectra wouldn't show it as it stands. Members can differ in their site and coverage, and their own records have the known errors."], "members": [{"member": "Si(100)-(2×1), with one H on each dimer atom", "note": "2p3/2 of Cl in ZrCl4, bonded to Zr; its sort is unchecked against measurements", "r²SCAN": 204.25, "HSE06": 204.26, "PBEsol": 204.22}, {"member": "Si₀.₅Ge₀.₅(100)-(2×1), with one H on each dimer atom", "note": "2p3/2 of Cl in ZrCl4, bonded to Zr; its sort is unchecked against measurements", "r²SCAN": 204.2, "HSE06": 204.22, "PBEsol": 204.17}], "agreement": {"margin": 0.1, "all methods": {"on_each_member's_sign": {"agree": 2, "disagree": 0}, "on_each_pair's_order": {"agree": 0, "disagree": 0, "too_close_to_tell": 1}}, "HSE06 against r²SCAN": {"on_each_member's_sign": {"agree": 2, "disagree": 0}, "on_each_pair's_order": {"agree": 0, "disagree": 0, "too_close_to_tell": 1}, "mean_difference": 0.015, "mean_absolute_difference_as_percent_of_the_mean_size": 0.0, "mean_absolute_difference_in_changes_between_members_as_percent_of_their_mean_size": null}, "PBEsol against r²SCAN": {"on_each_member's_sign": {"agree": 2, "disagree": 0}, "on_each_pair's_order": {"agree": 0, "disagree": 0, "too_close_to_tell": 1}, "mean_difference": -0.03, "mean_absolute_difference_as_percent_of_the_mean_size": 0.0, "mean_absolute_difference_in_changes_between_members_as_percent_of_their_mean_size": null}}}, {"quantity": "shift from free ZrCl4's Cl bonded to Zr, in eV", "methods_and_checks": ["Plane-wave PAW DFT in VASP 6.6.1, as the difference of total energies with and without a core hole, corrected on a surface for the hole's periodic images. Each functional takes the same structure, which r²SCAN+rVV10 in our DFT code relaxed, mostly from a learned potential's proposal. Each element's binding energies are tied to one measured line, so the functionals' agreement on their size shows little, and it's their changes between members that test them. The runs have a frozen core, and on our test molecules r²SCAN's 2p shifts of Al, Si, P and S were on average 6 to 7% larger than all-electron PySCF's, by up to 0.6 eV, and some metals' were off by as large a share or more. A small shift whose initial- and final-state parts nearly cancel can be off by a larger one. A member with unlike atoms of an element gives the sort that its note names. Unless the quantity names an element, that atom can be of another element from one member to the next, as the one that binds comes first. Outside metals each face has its own zero, its vacuum level, so a change of binding energy between faces includes that of their potentials, and spectra wouldn't show it as it stands. Members can differ in their site and coverage, and their own records have the known errors."], "members": [{"member": "Si(100)-(2×1), with one H on each dimer atom", "note": "2p3/2 of Cl in ZrCl4, bonded to Zr; counted from free ZrCl4's Cl bonded to Zr; its sort is unchecked against measurements", "r²SCAN": -1.75, "HSE06": -1.76, "PBEsol": -1.79}, {"member": "Si₀.₅Ge₀.₅(100)-(2×1), with one H on each dimer atom", "note": "2p3/2 of Cl in ZrCl4, bonded to Zr; counted from free ZrCl4's Cl bonded to Zr; its sort is unchecked against measurements", "r²SCAN": -1.8, "HSE06": -1.8, "PBEsol": -1.84}], "agreement": {"margin": 0.1, "all methods": {"on_each_member's_sign": {"agree": 2, "disagree": 0}, "on_each_pair's_order": {"agree": 0, "disagree": 0, "too_close_to_tell": 1}}, "HSE06 against r²SCAN": {"on_each_member's_sign": {"agree": 2, "disagree": 0}, "on_each_pair's_order": {"agree": 0, "disagree": 0, "too_close_to_tell": 1}, "mean_difference": -0.005, "mean_absolute_difference_as_percent_of_the_mean_size": 0.3, "mean_absolute_difference_in_changes_between_members_as_percent_of_their_mean_size": null}, "PBEsol against r²SCAN": {"on_each_member's_sign": {"agree": 2, "disagree": 0}, "on_each_pair's_order": {"agree": 0, "disagree": 0, "too_close_to_tell": 1}, "mean_difference": -0.04, "mean_absolute_difference_as_percent_of_the_mean_size": 2.3, "mean_absolute_difference_in_changes_between_members_as_percent_of_their_mean_size": null}}}]}